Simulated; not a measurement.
{"formula": "Ti2NbRh5", "space_group": "Pbam", "property": "electric field gradients and quadrupole couplings", "method": {"name": "r²SCAN", "program": "dft", "known_error": "In our tests on 74 crystals, 83 quadrupole couplings of various elements lay typically 10% from the measured ones, and within 25% four times in five, though small ones can be far off."}, "notes": ["The gradients are for atoms at rest. Vzz is the tensor's principal value of largest size. A coupling is the size of eQVzz/h, for the isotope's tabulated quadrupole moment Q (Stone, IAEA, INDC(NDS)-0833, 2021). A site's number counts its element's sites in the structure's order."], "caution": "Some of these results are doubtful; see the notes after them.", "values": {"sites": {"Ti": {"Vzz_1e21_V_per_m2": -1.08, "asymmetry": 0.64, "isotope": "49Ti", "quadrupole_coupling_size_MHz": 6.45, "highest_NQR_line_MHz": 1.32}, "Nb": {"Vzz_1e21_V_per_m2": 4.16, "asymmetry": 0.33, "Vzz_axis": "along a (towards a neighbouring Rh)", "isotope": "93Nb", "quadrupole_coupling_size_MHz": 32.2, "highest_NQR_line_MHz": 5.31}, "Rh1": {"Vzz_1e21_V_per_m2": -5.82, "asymmetry": 0.7}, "Rh2": {"Vzz_1e21_V_per_m2": -1.49, "asymmetry": 0.34}, "Rh3": {"Vzz_1e21_V_per_m2": -6.65, "asymmetry": 0.0}}}, "structure": {"cell": {"a": 5.414, "b": 10.579, "c": 4.131}, "sites": [["Ti", "4g", 0.1625, 0.3534, 0], ["Nb", "2b", 0, 0, 0.5], ["Rh", "2d", 0, 0.5, 0.5], ["Rh", "4g", 0.1928, 0.1081, 0], ["Rh", "4h", 0.0963, 0.7623, 0.5]], "relaxed_in": "r²SCAN", "starting_structure": "a calculated one from the Alexandria database"}, "ground_state": {"method": "r²SCAN", "program": "dft", "energy_above_hull_meV_per_atom": 32, "magnetic_order": "none"}, "notes_on_the_results": {"notes": ["By Löwdin's projections, Nb's d orbitals hold 4.10 electrons, and dxy + dx²−y² − (dxz + dyz)/2 − dz² is +0.08, with z along the axis of Vzz. These counts move charge from anions to cations, so they compare only between sites with like neighbours, and to about 0.03 electron. A positive imbalance makes Vzz more positive, but uneven p orbitals, which aren't counted, often outweigh it.", "At Ti, Rh1, Rh2 and Rh3, a coarser mesh of k-points may change the gradient by up to a quarter, or by 0.04 × 10²¹ V/m² where it is small."]}, "run_times": {"this_property": ["r²SCAN single point with electric field gradients, 2 runs (16 atoms): 19 s (378 k-points) and 31 s (780 k-points) on 16 vCPUs (Intel Xeon).", "r²SCAN single point (16 atoms, 378 k-points): 11 s on 16 vCPUs (AMD EPYC).", "Together these used 16 vCPU-minutes."]}}